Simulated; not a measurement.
{"formula": "Sc3Ni8Ga4", "space_group": "Fm-3m", "property": "Bader charges", "method": {"name": "r²SCAN, with Bader's analysis of the density", "program": "our DFT code", "known_error": "In our tests on over 100 crystals, our DFT code's and VASP's mean charges of an element differed by 0.01 e in the median, and by about 0.3 e at most, in perchlorates, where our DFT code's match a calculation with all the electrons."}, "notes": ["Sites are numbered by element in the order of the structure's list, and are given only where an element's atoms differ by 0.05 e or more.", "A Bader charge is not an oxidation state: in a salt it's usually smaller, and in an alloy it also counts how the atoms share the space.", "Our own script averages the atoms' charges, and gives any maximum of the density on a bond between two like atoms of a non-metal or metalloid to those atoms.", "Electrons between the atoms, as in an electride, count as an atom's unless the density has a maximum there."], "structure": {"cell": {"a": 11.706}, "sites": [["Sc", "24e", 0.229, 0, 0], ["Ni", "32f", 0.1718, 0.1718, 0.1718], ["Ni", "32f", 0.3776, 0.3776, 0.3776], ["Ga", "4a", 0, 0, 0], ["Ga", "4b", 0.5, 0.5, 0.5], ["Ga", "24d", 0, 0.25, 0.25]], "relaxed_in": "r²SCAN", "starting_structure": "a calculated one from the Alexandria database"}, "values": {"mean_charges_e": {"Sc": 1.56, "Ni": -0.5, "Ga": -0.18}, "charges_of_unlike_sites_e": {"Ga1": -1.29, "Ga2": 0.07, "Ga3": -0.03}, "mean_basin_volumes_Å3": {"Sc": 10.5, "Ni": 13.6, "Ga": 15.0}}, "ground_state": {"method": "r²SCAN", "program": "our DFT code", "energy_above_hull_meV_per_atom": 19, "magnetic_order": "none"}, "run_times": {"this_property": ["Our DFT code, r²SCAN single point with Bader charges (30 atoms, 6×6×6 k-mesh): 36 s on 16 vCPUs (Intel Xeon)."]}}